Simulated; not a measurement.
{"property": "core-level binding energies and their shifts (XPS)", "surface": "bare Ta(110)", "species": "SiH(NMe2)3 (tris(dimethylamino)silane), after a reaction on the surface. It is split into C6H18N3Si (bonded to the surface's Ta) and H (bonded to the surface's Ta). Within the adsorbate 1 Si–H bond opened.", "series": ["Core levels of the products of the adsorption of the dimethylaminosilanes on bare Ta(110), changing the number of amino groups", "Core levels of the products of the adsorption of SiH(NMe2)3 on the close-packed faces of bare metals, changing the metal"], "slab": "The slab was cut from the bulk crystal, with 4 atomic layers. The lowest 2 are held at the bulk's places. Here its cell has 64 Ta, Si, 19 H, 6 C and 3 N in all, on 1.23 nm², which makes 0.81 of the added species per nm².", "definition": "A binding energy is the energy that takes one electron out of that atom's core shell, with the other electrons relaxed and the nuclei held, as in the main line of an X-ray photoelectron spectrum (XPS). It counts from the Fermi level. For a shift from a gas, the clean face's work function is added. A shift is this line less the other, so that a positive one is a higher binding energy. Its initial-state part is the change in the depth of the shell's Kohn–Sham level without a hole, and its final-state part is the rest, which is negative where the hole is better screened. Satellites, multiplets and vibrations are left out.", "method": "Plane-wave PAW DFT in VASP 6.6.1, in r²SCAN, RPBE and PBEsol, all on that one structure, with a cutoff of 450 eV, real-space projectors, Gaussian smearing of 0.15 eV, a shifted 3×3 mesh, and the Coulomb kernel cut off across the vacuum. The PAW files are Ta_pv, Si_GW, H, C and N_GW. Each energy is the difference of two self-consistent total energies, with and without the hole (ΔSCF). The hole is spherical and has no spin, and the rest of the core is frozen. The runs have no spin. The electron goes to the Fermi level. Our own classical correction, for a charge and its mirror image with the calculated dipole, takes out the repulsion of the hole's periodic images. Charges are Bader's, from critic2, and count the hole's own. They're only a rough guide to a shift, since a hole makes its atom's basin swell, and the border between two atoms of one element moves easily. So a species' gain of Bader electrons overstates what the hole draws from the slab, most of all where its atom is bonded to the surface. A bond here is a distance within about 0.4 Å of the sum of two covalent radii. For H that is 0.3 Å, so a line's fragment may be named without an H that bridges to the surface.", "scale": "The calculation gives only differences, so each functional is made to match one measured line of each element, which no shift depends on: Si 2p3/2 at 107.1 eV in SiH4 gas (our estimate from the 107.3 eV that Ozaki et al., 2016 give for Si 2p, which we take for the doublet's centre); N 1s at 405.52 eV in NH3 gas (as given by Jana and Herbert, 2023); C 1s at 290.84 eV in CH4 gas (as given by Wang and Chong, 2025); Ta 4f7/2 at 21.6 eV from the Fermi level in tantalum (as given by the X-Ray Data Booklet).", "known_errors": "Our lab check was on faces of metals, clean and with atoms or small molecules. r²SCAN missed 19 measured shifts of the substrate's own top atoms by 0.07 eV on average, or 20% of their mean size (RPBE by 0.06 eV and PBEsol by 0.06 eV), and by 0.1 at most, and had the right sign in 15 of the 15 of 0.2 eV or more. It missed 34 binding energies by 0.20 eV on average, or 0.05% (RPBE by 0.26 eV and PBEsol by 0.27 eV), and by 0.7 at most. In a change of those from one species or surface to another it missed by 0.29 eV, or 23% of the changes' mean size. That met our own marks. It had no case like this one, with such a species on this sort of substrate, so these values' errors may be larger. On the molecules by which we chose the PAW files, r²SCAN's shifts differed on average from those of all-electron PySCF, whose whole core relaxes, by 0.18 eV for Si (7%; 6 molecules; 0.11 eV in the final-state part alone), 0.04 eV for N (1%; 8 molecules; 0.02 eV in the final-state part alone), 0.05 eV for C (1%; 10 molecules; 0.03 eV in the final-state part alone) and 0.19 eV for Ta (6%; 3 molecules; 0.07 eV in the final-state part alone). In tests on Al, Cu or Ru, a line moved by 0.02 eV on average and 0.07 at most with the holes twice as far apart, at the same coverage (6 holes, in PBEsol); by 0.01 eV on average and 0.02 at most with a finer k-mesh (6 holes, in PBEsol); by 0.04 eV on average and 0.14 at most with a cutoff of 600 eV and exact projectors (6 holes, in r²SCAN). At the top of a tall species the holes' distance moved one by 0.11 eV. No thicker slab of a metal was tested. No shift of a surface species from a free molecule was checked against measurements, and such a one also has the error of the face's vacuum level. The lines are for this coverage, and include the field of the species in the other cells. In three PBEsol tests outside metals, a quarter of the coverage moved a line by 0.14 to 0.37 eV, or 14 to 27% of the species' change to the vacuum level. A line also depends on its structure: bonds 0.02 Å shorter moved one molecule's Hf 4f by 0.22 eV.", "substrate": {"about": "Its own lines are of a hole in a supercell of 64 atoms of the bulk crystal, at the slab's calculated lattice. The scales' crystals have lattices of their own, so even a pure metal's line can differ a little from the one that sets its scale.", "binding_energy_eV": {"Ta 4f7/2": {"r²SCAN": 21.57, "RPBE": 21.57, "PBEsol": 21.57}}, "clean_face's_work_function_eV": {"r²SCAN": 4.89, "RPBE": 4.66, "PBEsol": 4.88}, "work_function_with_the_species_in_r²SCAN_eV": 3.5}, "lines": [{"line": "Si 2p3/2", "atom": "Si1", "which_is": "Si in C6H18N3Si, bonded to 3 N, and to Ta of the surface", "atoms_like_it_with_itself": 1, "bond_lengths_ang": {"N": [1.73, 1.87, 1.87], "surface Ta": [2.66]}, "height_over_the_clean_face's_outermost_heavy_atom_ang": 2.4, "binding_energy_eV": {"r²SCAN": 100.67, "RPBE": 100.67, "PBEsol": 100.68}, "shifts": [{"from": "free SiH(NMe2)3's Si bonded to H and 3 N", "eV": {"r²SCAN": -0.61, "RPBE": -0.73, "PBEsol": -0.52}, "initial-state_part_in_r²SCAN_eV": 2.14, "final-state_part_in_r²SCAN_eV": -2.75}], "in_r²SCAN": {"bader_charge_without_and_with_the_hole_e": [1.71, 1.37], "species'_gain_of_bader_electrons_with_the_hole": 0.85, "correction_for_the_hole's_images_already_included_eV": -0.01}}, {"line": "N 1s", "atom": "N2", "which_is": "N in C6H18N3Si, bonded to 2 C and Si, and to Ta of the surface", "atoms_like_it_with_itself": 2, "bond_lengths_ang": {"C": [1.48, 1.49], "Si": [1.87], "surface Ta": [2.28]}, "height_over_the_clean_face's_outermost_heavy_atom_ang": 2.6, "binding_energy_eV": {"r²SCAN": 399.08, "RPBE": 399.1, "PBEsol": 399.22}, "shifts": [{"from": "free SiH(NMe2)3's N bonded to 2 C and Si", "eV": {"r²SCAN": 0.23, "RPBE": 0.06, "PBEsol": 0.19}, "initial-state_part_in_r²SCAN_eV": 2.72, "final-state_part_in_r²SCAN_eV": -2.49}], "in_r²SCAN": {"bader_charge_without_and_with_the_hole_e": [-1.51, -1.33], "species'_gain_of_bader_electrons_with_the_hole": 0.57, "range_of_the_like_atoms'_initial-state_shifts_from_this_one_eV": [0.0, 0.06], "correction_for_the_hole's_images_already_included_eV": -0.02}}, {"line": "C 1s", "atom": "C3", "which_is": "C in C6H18N3Si, bonded to 3 H and N", "atoms_like_it_with_itself": 1, "bond_lengths_ang": {"H": [1.09, 1.1, 1.1], "N": [1.45]}, "height_over_the_clean_face's_outermost_heavy_atom_ang": 3.9, "binding_energy_eV": {"r²SCAN": 285.69, "RPBE": 285.69, "PBEsol": 285.62}, "shifts": [{"from": "free SiH(NMe2)3's C bonded to 3 H and N", "eV": {"r²SCAN": -0.55, "RPBE": -0.7, "PBEsol": -0.61}, "initial-state_part_in_r²SCAN_eV": 1.2, "final-state_part_in_r²SCAN_eV": -1.75}], "in_r²SCAN": {"bader_charge_without_and_with_the_hole_e": [0.41, -0.78], "species'_gain_of_bader_electrons_with_the_hole": 0.48, "correction_for_the_hole's_images_already_included_eV": -0.1}}, {"line": "C 1s", "atom": "C4", "which_is": "C in C6H18N3Si, bonded to 3 H and N", "atoms_like_it_with_itself": 5, "bond_lengths_ang": {"H": [1.09, 1.1, 1.1], "N": [1.45]}, "height_over_the_clean_face's_outermost_heavy_atom_ang": 5.1, "doubt": "With a hole in every cell the work function is under 2 eV, so the species probably draws too many electrons. In one such test, putting the holes twice as far apart cut those by 30%, and the line by 0.11 eV. The hole draws much of an electron from the slab, although it lies over 4 Å above the surface. That state may be weak in a spectrum, whose main line would then lie higher.", "binding_energy_eV": {"r²SCAN": 286.27, "RPBE": 286.26, "PBEsol": 286.21}, "shifts": [{"from": "free SiH(NMe2)3's C bonded to 3 H and N", "eV": {"r²SCAN": 0.03, "RPBE": -0.13, "PBEsol": -0.02}, "initial-state_part_in_r²SCAN_eV": 1.64, "final-state_part_in_r²SCAN_eV": -1.61}], "in_r²SCAN": {"bader_charge_without_and_with_the_hole_e": [0.38, -0.77], "species'_gain_of_bader_electrons_with_the_hole": 0.58, "range_of_the_like_atoms'_initial-state_shifts_from_this_one_eV": [-0.06, 0.11], "correction_for_the_hole's_images_already_included_eV": -0.16}}, {"line": "N 1s", "atom": "N5", "which_is": "N in C6H18N3Si, bonded to 2 C and Si", "atoms_like_it_with_itself": 1, "bond_lengths_ang": {"C": [1.45, 1.45], "Si": [1.73]}, "height_over_the_clean_face's_outermost_heavy_atom_ang": 3.8, "binding_energy_eV": {"r²SCAN": 398.51, "RPBE": 398.53, "PBEsol": 398.64}, "shifts": [{"from": "free SiH(NMe2)3's N bonded to 2 C and Si", "eV": {"r²SCAN": -0.35, "RPBE": -0.51, "PBEsol": -0.39}, "initial-state_part_in_r²SCAN_eV": 1.54, "final-state_part_in_r²SCAN_eV": -1.89}], "in_r²SCAN": {"bader_charge_without_and_with_the_hole_e": [-1.55, -1.32], "species'_gain_of_bader_electrons_with_the_hole": 0.59, "correction_for_the_hole's_images_already_included_eV": -0.09}}, {"line": "Ta 4f7/2", "atom": "Ta6", "which_is": "surface Ta bonded to H and 10 Ta, and to Si of the species", "atoms_like_it_with_itself": 1, "bond_lengths_ang": {"H": [1.98], "Ta": "2.82 to 3.33", "species Si": [2.66]}, "height_over_the_clean_face's_outermost_heavy_atom_ang": 0.1, "binding_energy_eV": {"r²SCAN": 21.89, "RPBE": 21.87, "PBEsol": 21.86}, "shifts": [{"from": "the substrate's own line", "eV": {"r²SCAN": 0.32, "RPBE": 0.3, "PBEsol": 0.3}, "initial-state_part_in_r²SCAN_eV": 0.31, "final-state_part_in_r²SCAN_eV": 0.01}], "in_r²SCAN": {"bader_charge_without_and_with_the_hole_e": [0.27, -0.51], "correction_for_the_hole's_images_already_included_eV": 0.0}}, {"line": "Ta 4f7/2", "atom": "Ta7", "which_is": "surface Ta bonded to H and 10 Ta", "atoms_like_it_with_itself": 2, "bond_lengths_ang": {"H": [2.03], "Ta": "2.78 to 3.32"}, "height_over_the_clean_face's_outermost_heavy_atom_ang": 0.0, "binding_energy_eV": {"r²SCAN": 22.05, "RPBE": 22.01, "PBEsol": 22.02}, "shifts": [{"from": "the substrate's own line", "eV": {"r²SCAN": 0.48, "RPBE": 0.45, "PBEsol": 0.45}, "initial-state_part_in_r²SCAN_eV": 0.59, "final-state_part_in_r²SCAN_eV": -0.11}], "in_r²SCAN": {"bader_charge_without_and_with_the_hole_e": [0.07, -0.63], "correction_for_the_hole's_images_already_included_eV": 0.0}}, {"line": "Ta 4f7/2", "atom": "Ta8", "which_is": "surface Ta bonded to 10 Ta, and to N of the species", "atoms_like_it_with_itself": 2, "bond_lengths_ang": {"Ta": "2.83 to 3.45", "species N": [2.28]}, "height_over_the_clean_face's_outermost_heavy_atom_ang": 0.3, "binding_energy_eV": {"r²SCAN": 22.24, "RPBE": 22.2, "PBEsol": 22.2}, "shifts": [{"from": "the substrate's own line", "eV": {"r²SCAN": 0.68, "RPBE": 0.63, "PBEsol": 0.64}, "initial-state_part_in_r²SCAN_eV": 0.75, "final-state_part_in_r²SCAN_eV": -0.07}], "in_r²SCAN": {"bader_charge_without_and_with_the_hole_e": [0.32, -0.4], "correction_for_the_hole's_images_already_included_eV": 0.0}}], "agreement_of_the_functionals": {"shifts_whose_sign_they_agree_on": 6, "shifts_whose_sign_they_disagree_on": 0, "other_shifts_within_0.1_eV_of_zero_in_one_or_more": 2, "their_mean_span": "0.12 eV, or 30% of the shifts' mean size"}, "clean_face's_top_atoms'_binding_energies_in_r²SCAN_eV": ["Ta bonded to 10 Ta, 0.0 Å deep: 21.91", "Ta bonded to 14 Ta, 2.2 Å deep: 21.58"], "structure": {"about": "In Å, with z along the outward normal. The atoms with lines are numbered, and the rest of the species and the slab's nearest atoms follow.", "cell_ang": [[11.41, 0.0, 0.0], [-3.803, 10.757, 0.0], [0.0, 0.0, 23.0]], "atoms": ["Si1 0.00 0.00 0.00", "N2 -0.03 1.87 0.18", "C3 2.20 -0.98 1.53", "C4 0.26 -0.31 2.73", "N5 0.83 -0.54 1.42", "Ta6 1.04 -0.75 -2.33", "Ta7 3.96 -0.84 -2.37", "Ta8 0.15 1.92 -2.10", "C -1.60 -2.10 0.81", "N -1.70 -0.74 0.20", "C -2.87 -0.10 0.84", "H -1.53 -2.03 1.90", "H -0.72 -2.63 0.44", "H -2.49 -2.67 0.54", "H -3.10 0.85 0.38", "H -2.72 0.02 1.92", "H -3.74 -0.75 0.69", "C -1.13 2.62 0.81", "C 1.22 2.31 0.86", "H -2.07 2.46 0.29", "H -0.91 3.69 0.74", "H -1.23 2.35 1.87", "H 1.38 3.37 0.65", "H 2.08 1.75 0.50", "H 1.13 2.16 1.94", "H -0.75 0.10 2.66", "H 0.86 0.40 3.32", "H 0.20 -1.24 3.32", "H 2.26 -1.94 2.06", "H 2.64 -1.12 0.54", "H 2.82 -0.26 2.08", "H 2.45 -1.76 -1.38", "Ta -1.77 -0.82 -2.10", "Ta 3.00 -2.15 -4.63", "Ta 4.91 0.54 -4.62", "Ta 2.05 0.55 -4.63", "Ta 0.14 -2.14 -4.62", "Ta 6.79 -0.79 -2.41", "Ta -0.82 4.60 -2.41", "Ta 4.95 -3.53 -2.38", "Ta 3.00 1.89 -2.41", "Ta -2.72 1.90 -2.47", "Ta 2.09 -3.48 -2.37", "Ta -0.80 -3.49 -2.41", "Ta -0.80 0.54 -4.58", "Ta 1.10 3.22 -4.62", "Ta 5.85 -2.15 -4.63", "Ta 2.04 4.55 -2.42", "Ta 7.78 -3.47 -2.42", "Ta 5.83 1.90 -2.38", "Ta -1.74 3.23 -4.64"]}, "run_times": ["the ground state of a slab in VASP, in PBEsol and then RPBE and then r²SCAN (93 atoms): 1,466 s on 16 vCPUs (AMD EPYC).", "a core hole of a slab in VASP, in PBEsol and then RPBE and then r²SCAN, 8 runs (93 atoms): 1,838 to 4,556 s each on 16 vCPUs (AMD EPYC, Intel Xeon)."]}